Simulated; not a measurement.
{"formula": "BaN2", "space_group": "C2/c", "property": "core-level shift in X-ray photoemission", "of": {"line": "N 1s", "reference": "TiN, in space group 225"}, "method": {"name": "r²SCAN without spin–orbit coupling, with a core electron lifted to the Fermi level on one atom in a supercell of 24 atoms, and the valence electrons relaxed (ΔSCF). Our own script subtracts the reference crystal's result", "program": "VASP 6.6.1", "known_error": "Our only tests on magnets were ten lines of Fe, Co, Ni, NiO, Co₃Sn₂S₂, CuBi₂O₄ and VN (to which r²SCAN gives moments), of which divalent Cu's lay 1.5 eV below the measured one, and the others from 0.7 below to 0.4 above, while in ionic oxides without moments most lines were about 1 eV too high."}, "notes": ["The spins were started in the crystal's antiferromagnetic order. The reference, TiN, is calculated with no moments allowed, so any shift includes what the moments themselves do.", "A positive shift is a higher binding energy than the reference's. The initial-state part is from the level's depth in the ground state, and the screening part is positive where the hole is screened less well than in the reference. Satellites, vibrations and surfaces are left out.", "The level's depth is from the crystal's own cell, and the screening part from two runs of the supercell with the same settings, with the hole and without. There the hole's atom is a species of its own, and the others may have softer PAW files.", "The reference was calculated at its measured structure.", "The remaining notes are on the crystal's structure and ground state.", "r²SCAN makes azides too stable beside N₂. So an azide can seem stable though the real one would release energy by giving off N₂."], "caution": "The crystal's structure or ground state is in some doubt; see the notes after the results.", "structure": {"cell": {"a": 7.162, "b": 4.406, "c": 7.324, "beta": 105.28}, "sites": [["Ba", "4e", 0, 0.1989, 0.25], ["N", "8f", 0.2033, 0.3552, 0.9546]], "relaxed_in": "r²SCAN", "starting_structure": "a measured one from the Crystallography Open Database"}, "values": {"binding_energy_from_the_fermi_level_eV": 397.63, "binding_energy_shift_eV": 0.46, "initial_state_part_eV": 1.04, "screening_part_eV": -0.58, "counted_from": "the Fermi level", "reference_counted_from": "the Fermi level"}, "ground_state": {"method": "r²SCAN", "program": "our DFT code", "energy_above_hull_meV_per_atom": 0, "magnetic_order": "antiferromagnetic"}, "notes_on_the_results": {"notes": ["The remaining notes are on the crystal's structure and ground state.", "An estimate puts this formula's other structure higher. It rests on a stored DFT result in our DFT code's r²SCAN.", "Only some starts reach its moments, and DFT often gives such a metal moments that the real one lacks, so this one's may not be real.", "In its magnetic order, a distortion strains the crystal by up to 0.3%, which is averaged out in the structure that is given."]}, "run_times": {"this_property": ["VASP, r²SCAN ground state with its core levels, 2 runs: 46 s (2 atoms, 22×22×22 k-mesh) and 9.8 min (12 atoms, 432 k-points, spin-polarised) on 16 vCPUs (AMD EPYC).", "VASP, r²SCAN ΔSCF core-level binding energy from a ground state and a core-hole run, 2 runs (4×4×4 k-mesh): 6.1 min (54 atoms) and 19 min (24 atoms, spin-polarised) on 16 vCPUs.", "Together these used 9.5 vCPU-hours.", "Its runs, timed or not, include those on its reference."]}}